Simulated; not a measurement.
{"formula": "La6AlGe2", "space_group": "Immm", "property": "magnetic moments under pressure", "method": {"name": "r²SCAN, from cells of slightly less and more volume with the shape and atoms relaxed, at 0 K", "program": "dft", "known_error": "In our tests of r²SCAN on three strongly magnetic metals, the net moment's fall with pressure was within 12% of the measured one in two of them, but three times too small in YFe₂, and in 29 crystals whose d ln m/d ln V was 1 or more, another meta-GGA found no magnetic order in half, and typically differed by a factor of two in the rest."}, "caution": "The crystal's structure or ground state is in some doubt; see the notes after the results.", "structure": {"cell": {"a": 10.027, "b": 10.543, "c": 10.639}, "sites": [["La", "8l", 0, 0.1974, 0.2532], ["La", "8m", 0.2902, 0, 0.3284], ["La", "8n", 0.2688, 0.1767, 0], ["Al", "2a", 0, 0, 0], ["Al", "2c", 0.5, 0.5, 0], ["Ge", "4g", 0, 0.3587, 0], ["Ge", "4j", 0.5, 0, 0.117]], "relaxed_in": "r²SCAN", "starting_structure": "a calculated one from the Alexandria database"}, "values": {"log_moment_slope_with_log_volume": 1.48, "hydrostatic_bulk_modulus_GPa": 41.3}, "ground_state": {"method": "r²SCAN", "program": "dft", "energy_above_hull_meV_per_atom": 59, "magnetic_order": "ferromagnetic", "kind_of_order_is_decided_in_this_method": false}, "notes_on_the_results": {"notes": ["With 2% less and more volume (steps of 0.02 in ln V), and the shape and atoms relaxed, in the same magnetic order, the pressure changes by +0.85 and −0.80 GPa, which is a bulk modulus of 41.3 GPa. Each 1% of volume changes a by 0.34%, b by 0.35% and c by 0.31%.", "The integral of the spin density's size, which is 0.08 μB per atom, changes by −3.28% when squeezed and by +2.64% when stretched, so d ln m/d ln V is 1.48. The net moment changes by −0.008 and 0.000 μB per formula unit.", "The remaining notes are on the crystal's structure and ground state.", "The magnetic order is undecided, since the lowest states are too close to rank with confidence. DFT often gives a metal weak moments that the real one lacks, so this one's may not be real."]}, "run_times": {"this_property": ["r²SCAN relaxation in a fixed cell, 6 runs (18 atoms, 192 k-points, spin-polarised): from 91 s (3 steps) to 14 min (4 steps) on 16 vCPUs, summing to 23 min."]}}